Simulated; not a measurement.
{"formula": "Sr2CaTe3", "space_group": "Immm", "property": "orbital make-up of the electronic states", "method": {"name": "r²SCAN+rVV10, with Löwdin's projections of the states", "program": "our DFT code", "known_error": "In our tests on 61 crystals, our DFT code and VASP agreed within 0.05 eV on a centre and 1 point on a share nine times in ten, but another choice of orbitals often changes a share by 10 to 60% of itself, and typically moves a centre by 0.1 eV, or by 0.3 for an early metal's d and 0.7 for a metal's p."}, "notes": ["Our DFT code projects the states on free atoms' orbitals, made orthogonal by Löwdin's method, and our own script averages over energy, so counts and shares are approximate.", "A shell's centre is the mean energy of the middle 80% of its filled states, over all its element's atoms, and its marks are the means around their 10% and 90% points. Its count includes its share of the bonds, so a formally empty shell has one too.", "Energies are from the valence-band top, and states are counted down to −17 eV. A shell may have gaps between its marks, so its centre is a mean and needn't be a level. Weight in a distant band can pull a mark far out, and the centre too.", "The shares of the highest filled and the lowest empty state are means over any states that are degenerate with them. Those within 0.3 eV can differ, since a flatter band nearby can outweigh that state.", "The rest of the states lies in shells that aren't named, such as most elements' outer s, or in no orbital, as between the atoms. Most metals' empty p shells aren't projected on, so their neighbours' counts and shares take in part of that weight.", "The empty d shells of Sr and Ca are projected on for the shares, and not for the counts.", "The d shells of Sr and Ca are wide enough to take in part of the neighbours' states, so their weight in the filled states can be too high.", "These states are calculated without spin–orbit coupling, which would split Te 5p.", "The remaining notes are on the crystal's structure and ground state.", "The gap in r²SCAN+rVV10 is typically 20 to 30% too narrow, by our tests.", "With spin–orbit coupling a gap in r²SCAN+rVV10 is usually too narrow, so it needn't be nearer the real one than the gap without."], "values": {"filled_shells": {"Te 5s": {"electrons_per_atom": 1.8, "centre_eV": -9.84, "lower_mark_eV": -10.1, "upper_mark_eV": -9.7}, "Te 5p": {"electrons_per_atom": 5.4, "centre_eV": -1.41, "lower_mark_eV": -2.4, "upper_mark_eV": -0.7}}, "shares_within_0.3_eV_of_the_valence_band_top_percent": {"Te 5p": 93, "Sr 4d": 4, "Ca 3d": 2, "the rest": 1}, "shares_within_0.3_eV_of_the_conduction_band_bottom_percent": {"Sr 4d": 66, "Ca 3d": 27, "Te 5p": 2, "the rest": 4}, "shares_of_the_highest_filled_state_percent": {"Te 5p": 99, "the rest": 1}, "shares_of_the_lowest_empty_state_percent": {"Sr 4d": 68, "Ca 3d": 27, "the rest": 4}}, "structure": {"cell": {"a": 4.634, "b": 6.577, "c": 13.918}, "sites": [["Sr", "4i", 0, 0, 0.3321], ["Ca", "2a", 0, 0, 0], ["Te", "2d", 0.5, 0, 0.5], ["Te", "4j", 0.5, 0, 0.1596]], "relaxed_in": "r²SCAN+rVV10", "starting_structure": "a calculated one from the Alexandria database"}, "ground_state": {"method": "r²SCAN+rVV10", "program": "our DFT code", "energy_above_hull_meV_per_atom": 10, "magnetic_order": "none"}, "run_times": {"this_property": ["Our DFT code, r²SCAN+rVV10 single point with density of states, 2 runs (6 atoms, 6×6×6 k-mesh, 13×13×13 k-mesh for the density of states): 25 s each on 16 vCPUs (AMD EPYC).", "Of these, the runs added for the analysis of the shells (methods run: r²SCAN+rVV10) used 6.7 vCPU-minutes.", "Of these, the runs added for the analysis of the band edges (methods run: r²SCAN+rVV10) used 6.7 vCPU-minutes.", "A calculation may also rest on runs that weren't added for it."]}}